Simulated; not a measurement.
{"series": "the Si 2p line of Si that is bonded to three O and one Si at an interface, from that of the Si there, by the stack", "what_changes": "the stack, and the atom's own place and strain", "about": "These values are gathered from the members' own records, and the series may have further members that aren't given here. A pair of members is compared in the methods that have both. The methods disagree on it if two put it in opposite orders, each by more than any stated margin, and it's otherwise too close to tell if one is within that margin. Signs are counted likewise. A percentage is null where the mean size is within the margin. Agreement between methods doesn't show that they're right.", "quantities": [{"quantity": "its shift, in eV", "methods_and_checks": ["XPS binding energies by ΔSCF in VASP 6.6.1, with plane waves to 420 eV and PAW potentials, in the screened hybrid HSE06, the meta-GGA r²SCAN and the GGA PBEsol, each self-consistent. A binding energy is the total energy with one core electron taken from one atom, less the ground state's, with the atoms held. The valence electrons relax about the hole. The hole is spherical and has no spin, and the other core electrons are frozen, so there are no multiplets, spin–orbit splittings, satellites or widths. The structures were relaxed beforehand in our DFT code's HSE06. The runs have the one k-point (¼, ¼, ¼). The electron leaves the cell, and the hole's periodic images are removed by this study's own solution of Komsa and Pasquarello's model, with the layers' calculated optical permittivities. That leaves a lone hole at its nearest interface, with the thick layer on each side going on for ever, and with any layer of under 8.5 Å between them as it is. No layer has free carriers. Each binding energy is calculated as a difference from the same line in a gas, and put on an absolute scale by the measured Si 2p at 107.3 eV in SiH₄ (as given in Ozaki, arXiv:1607.05544, 2016). A shift uses no measured value. The valence edge of Si is its bulk's, at the layer's middle in the clean stack, in each functional's own bands, and a crystal's includes spin–orbit coupling. Its distance from this cell's last filled level is our DFT code's, with r²SCAN's for PBEsol. A measurement from the Fermi level is higher by that level's height over the edge. Against measurements, this study's HSE06 values (r²SCAN's at metals) were off on average by 0.32 eV (28.4%) in 55 shifts of atoms at interfaces or defects (with the right sign in 50 of the 51 of 0.3 eV or more), 0.33 eV (12.1%) in 16 shifts between layers (with the right sign in 16 of the 16 of 0.3 eV or more) and 0.42 eV (42% of a typical shift of 1 eV) in 38 lines counted from another element's or from a metal's Fermi level. Our marks are 25% with nine right signs in ten for each of the first two groups, and 0.5 eV for the third. By those, the first misses. Without GeO₂'s values, whose miss led us to change Ge's PAW file, the first group was 0.29 eV (26.6%) off, and the first misses. 49 more measured values have no calculated one. A measured peak's assignment to a bonding is itself often inferred, and some were measured on another shell, as Ga's and Ge's 3d. Of the shifts in the first two groups, Si's 36 were 0.20 eV (10.8%) off. As a test of the frozen core, HSE06's shifts between gas molecules were set against all-electron ΔSCF in PySCF: Si 2p was, on average over 5 shifts, 0.26 eV (12%) too large. Each value is one atom's, in one small model, and atoms of one bonding differ by a few tenths of an eV in a glass. The core is frozen but for the hole."], "members": [{"member": "Si1 in a stack of nitrided SiO₂ on Si(001), 0.2 Å into the amorphous SiO₂ from interface 2", "HSE06": 2.58, "r²SCAN": 2.66, "PBEsol": 2.36}, {"member": "Si109 in a stack of SiO₂ on Si(001) (model 4), 1.1 Å into the amorphous SiO₂ from interface 2", "HSE06": 2.62, "r²SCAN": 2.71, "PBEsol": 2.42}, {"member": "Si113 in a stack of SiO₂ on Si(110) (model 2), 1.1 Å into the amorphous SiO₂ from interface 1", "HSE06": 2.57, "r²SCAN": 2.64, "PBEsol": 2.35}, {"member": "Si125 in a stack of SiO₂ on Si(001) (model 3), 1.4 Å into the amorphous SiO₂ from interface 1", "note": "The disorder of so small a cell leaves a built-in field of about 0.5 V/nm in the film, in HSE06, which shifts its levels with depth.", "HSE06": 3.12, "r²SCAN": 3.17, "PBEsol": 2.85}, {"member": "Si125 in a stack of SiO₂ on squeezed Si(001), 1.4 Å into the amorphous SiO₂ from interface 1", "note": "The disorder of so small a cell leaves a built-in field of about 0.5 V/nm in the film, in HSE06, which shifts its levels with depth.", "HSE06": 3.12, "r²SCAN": 3.17, "PBEsol": 2.85}, {"member": "Si125 in a stack of SiO₂ on stretched Si(001), 1.3 Å into the amorphous SiO₂ from interface 1", "note": "The disorder of so small a cell leaves a built-in field of about 0.5 V/nm in the film, in HSE06, which shifts its levels with depth.", "HSE06": 3.13, "r²SCAN": 3.18, "PBEsol": 2.85}, {"member": "Si140 in a stack of nitrided SiO₂ on Si(110), 1.5 Å into the amorphous SiO₂ from interface 2", "HSE06": 2.56, "r²SCAN": 2.63, "PBEsol": 2.33}, {"member": "Si148 in a stack of SiO₂ on Si(001), 1.3 Å into the amorphous SiO₂ from interface 1", "HSE06": 2.89, "r²SCAN": 2.95, "PBEsol": 2.64}, {"member": "Si152 in a stack of SiO₂ on Si(110) (model 2), 0.5 Å into the Si from interface 2", "HSE06": 2.08, "r²SCAN": 2.17, "PBEsol": 1.9}, {"member": "Si156 in a stack of SiO₂ on Si(111) (model 2), 1.3 Å into the amorphous SiO₂ from interface 2", "HSE06": 2.8, "r²SCAN": 2.88, "PBEsol": 2.58}, {"member": "Si3 in a stack of Si₄O₅N₂ on Si(001), 0.7 Å into the Si from interface 2", "HSE06": 1.96, "r²SCAN": 2.05, "PBEsol": 1.78}, {"member": "Si6 in a stack of SiO₂ on Si(001) (model 2), 0.2 Å into the Si from interface 2", "HSE06": 2.65, "r²SCAN": 2.73, "PBEsol": 2.42}, {"member": "Si8 in a stack of SiO₂ on Si(001), 0.1 Å into the Si from interface 2", "HSE06": 2.28, "r²SCAN": 2.36, "PBEsol": 2.08}, {"member": "Si97 in a stack of SiO₂ on Si(001) (model 3), 0.5 Å into the Si from interface 1", "note": "The disorder of so small a cell leaves a built-in field of about 0.5 V/nm in the film, in HSE06, which shifts its levels with depth.", "HSE06": 2.18, "r²SCAN": 2.26, "PBEsol": 1.99}, {"member": "Si97 in a stack of SiO₂ on squeezed Si(001), 0.5 Å into the Si from interface 1", "note": "The disorder of so small a cell leaves a built-in field of about 0.5 V/nm in the film, in HSE06, which shifts its levels with depth.", "HSE06": 2.22, "r²SCAN": 2.3, "PBEsol": 2.03}, {"member": "Si97 in a stack of SiO₂ on stretched Si(001), 0.5 Å into the Si from interface 1", "note": "The disorder of so small a cell leaves a built-in field of about 0.5 V/nm in the film, in HSE06, which shifts its levels with depth.", "HSE06": 2.14, "r²SCAN": 2.22, "PBEsol": 1.95}], "agreement": {"margin": 0.1, "all methods": {"on_each_member's_sign": {"agree": 16, "disagree": 0}, "on_each_pair's_order": {"agree": 99, "disagree": 0, "too_close_to_tell": 21}}, "r²SCAN against HSE06": {"on_each_member's_sign": {"agree": 16, "disagree": 0}, "on_each_pair's_order": {"agree": 99, "disagree": 0, "too_close_to_tell": 21}, "mean_difference": 0.0737, "mean_absolute_difference_as_percent_of_the_mean_size": 2.9, "mean_absolute_difference_in_changes_between_members_as_percent_of_their_mean_size": 3.4}, "PBEsol against HSE06": {"on_each_member's_sign": {"agree": 16, "disagree": 0}, "on_each_pair's_order": {"agree": 99, "disagree": 0, "too_close_to_tell": 21}, "mean_difference": -0.22, "mean_absolute_difference_as_percent_of_the_mean_size": 8.6, "mean_absolute_difference_in_changes_between_members_as_percent_of_their_mean_size": 8.4}}}]}